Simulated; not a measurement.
{"formula": "La2GeRuO8", "space_group": "C2", "property": "Mössbauer parameters", "of": {"nucleus": "99Ru"}, "method": {"name": "r²SCAN", "program": "dft", "known_error": "In our tests its isomer shifts missed 11 measured ones by 0.06 mm/s on average, of a range of 1.9."}, "notes": ["The parameters are for atoms at rest. Velocities are for the γ ray of 89.4 keV. The coupling is eQVzz, for the excited level's tabulated quadrupole moment Q of +231 mb (Stone, IAEA, INDC(NDS)-0833, 2021).", "The hyperfine field rests on the calculated magnetic order, leaves out its orbital and dipolar parts, which can be as large, and isn't given as a value. In our tests on two oxides, with parallel spins, it was 0.9 and 2.9 times the measured one.", "The isomer shift is against Ru metal, from the density at the nucleus by a straight line that is fitted to the measured shifts of 11 sites. Four of those are complex ions, which we calculated in salts of our own choice. We haven't compared this nucleus's calculated couplings with measured ones.", "The gradients are those of the magnetic state, whose order, uneven filling of the orbitals or slight distortion can give a site a gradient or an asymmetry that the structure's symmetry forbids.", "The gradient at Ru depends on how its open d shell is filled, which spin–orbit coupling, left out here, can change. In our tests on four salts of Fe with nearly degenerate d orbitals, the splittings were mostly 1.6 to 3 times too large.", "The remaining notes are on the crystal's structure and ground state.", "r²SCAN can choose the wrong magnetic order, or give one to a crystal that really has none."], "caution": "The crystal's structure or ground state is in some doubt; see the notes after the results.", "values": {"sites": {"Ru": {"isomer_shift_mm_per_s": 0.32, "quadrupole_coupling_mm_per_s": 1.06, "Vzz_1e21_V_per_m2": 13.7, "asymmetry": 0.46, "Vzz_axis": "along b", "contact_hyperfine_field_T": null}}}, "structure": {"cell": {"a": 7.178, "b": 11.668, "c": 5.023, "beta": 130.2}, "sites": [["La", "2a", 0, 0, 0], ["La", "2b", 0, 0.2664, 0.5], ["Ge", "2a", 0, 0.5164, 0], ["Ru", "2b", 0, 0.7232, 0.5], ["O", "4c", 0.1292, 0.8288, 0.3973], ["O", "4c", 0.1495, 0.4295, 0.9036], ["O", "4c", 0.2043, 0.5989, 0.3915], ["O", "4c", 0.2347, 0.175, 0.0744]], "relaxed_in": "r²SCAN", "starting_structure": "a guess, made by putting other elements into another crystal's structure, and relaxing or resizing it with learned potentials"}, "ground_state": {"method": "r²SCAN", "program": "dft", "energy_above_hull_meV_per_atom": 20, "magnetic_order": "antiferromagnetic"}, "notes_on_the_results": {"notes": ["At Ru the calculation gives a contact hyperfine field of size 30.0 T.", "By Löwdin's projections, Ru's d orbitals hold 5.90 electrons, and dxy + dx²−y² − (dxz + dyz)/2 − dz² is +0.11, with z along the axis of Vzz. These counts move charge from anions to cations, so they compare only between sites with like neighbours, and to about 0.03 electron. A positive imbalance makes Vzz more positive, but uneven p orbitals, which aren't counted, often outweigh it.", "The remaining notes are on the crystal's structure and ground state.", "Without a U, the gap in r²SCAN of a compound with moments on an open d shell can be several times too narrow.", "The ground state leaves out spin–orbit coupling, which is strong on Ru, and can change or remove the moments, and with them the order and any gap."]}, "run_times": {"this_property": ["r²SCAN single point with electric field gradients (24 atoms, 128 k-points, spin-polarised): 34 s on 16 vCPUs (AMD EPYC).", "r²SCAN single point (24 atoms, 128 k-points, spin-polarised): 46 s on 16 vCPUs (AMD EPYC).", "Together these used 21 vCPU-minutes."]}}